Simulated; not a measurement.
{"formula": "CdP2", "space_group": "P4_32_12", "property": "point defect", "of": {"defect": "Se on P's site", "site": ["P", "8b", 0.0202, 0.0231, 0.626]}, "method": {"name": "HSE06 supercell at one k-point, with the atoms held where r²SCAN left them after a search in PBEsol, and corrected for its size", "program": "VASP 6.6.1, with our DFT code for the band gap and the permittivities, and pydefect 0.10.1 for the correction", "known_error": "Twenty donors' levels were 0.13 eV from measured ones on average, but the eight deeper than 0.1 eV were 0.3 off and the worst 1.2."}, "notes": ["Charges from +1 to −1 were calculated, in a supercell of 96 atoms whose images lie 10.6 Å apart. There, at one mean-value k-point, away from Γ, VASP relaxed eleven defect structures with PBEsol, and then, with r²SCAN, the best at each charge that the defect held. A relaxation stops, often at its first step in the second functional, once it is predicted to gain under 4 meV more in the first or 8 meV in the second, and that gain is counted. One that runs out of steps may have up to 50 meV left. The size correction (after Kumagai and Oba) uses a static permittivity of 10.4 to 10.8 by axis. Of two sites it is on the one that is lowest at a charge of +1, by 0.09 eV in PBEsol. Its other charges were started only there, and on another site its levels may differ.", "Only the nearest neighbours are listed, so longer bonds may be left out.", "The remaining notes are on the crystal's structure and ground state.", "The gap in r²SCAN is typically 20 to 30% too narrow, by our tests."], "structure": {"cell": {"a": 5.317, "c": 19.838}, "sites": [["Cd", "8b", 0.1264, 0.3477, 0.2016], ["P", "8b", 0.0202, 0.0231, 0.626], ["P", "8b", 0.1925, 0.7147, 0.4348]], "relaxed_in": "r²SCAN", "starting_structure": "a calculated one from the Materials Project"}, "values": {"host_band_gap_eV": 2.14, "stable_charges": [1, -1], "further_charges_may_be_stable": true, "transition_levels": [{"charges": "+1/-1", "above_valence_band_eV": 1.63, "below_conduction_band_eV": 0.51}]}, "ground_state": {"method": "r²SCAN", "program": "our DFT code", "energy_above_hull_meV_per_atom": 0, "magnetic_order": "none"}, "notes_on_the_results": {"notes": ["VASP then ran HSE06 on three of the defect's structures and on the perfect cell, with the atoms held. Those are the states that were stable in r²SCAN or might become so, and the hybrid hasn't tested any other charge. The valence-band top is the perfect cell's highest level, moved by r²SCAN's step from its k-point to the true top, and the gap of 2.1 eV is HSE06's by our DFT code.", "As the Fermi level rises through the gap, the defect's charge goes from +1 to −1. (+1/−1) lies 1.63 eV above the valence-band top and 0.51 eV below the conduction-band bottom. It takes more than one electron at once, but there the charge 0 lies 0.04 eV higher, so near that a negative U isn't shown.", "Counting from the valence-band top, the study from r²SCAN's energies, in the same gap, has (+1/−1) at 1.57 eV.", "At a charge of +1, it has 2 P at 2.28 to 2.36 Å, where P had 2 P at 2.17 to 2.22 Å and 2 Cd at 2.60 Å (of which 2 Cd are now 2.83 to 2.87 Å away). At a charge of −1, it has 1 P at 2.29 Å and 2 Cd at 2.67 to 2.72 Å, where P had 2 P at 2.17 to 2.22 Å and 2 Cd at 2.60 Å (of which 1 P is now 3.27 Å away), and lies 1.2 Å off the site."]}, "run_times": {"this_property": ["Our DFT code, r²SCAN single point (24 atoms, 18 k-points): 18 s on 4 vCPUs (AMD EPYC).", "Our DFT code, HSE06 single point with band energies (24 atoms, 18 k-points, bands at 4 k-points): 2.9 min on 16 vCPUs (AMD EPYC).", "Our DFT code, r²SCAN single point with band energies (24 atoms, 36 k-points, bands at 4 k-points): 22 s on 4 vCPUs (AMD EPYC).", "Our DFT code, r²SCAN DFPT Γ-point phonons, permittivity and Born charges with their ground state (24 atoms, 32 k-points, further k-points of its own for the field's response): 2.2 min on 16 vCPUs (AMD EPYC).", "pydefect, finite-size charge corrections, 12 runs: 2 to 4 s each on 4 vCPUs (AMD EPYC), summing to 32 s.", "Its runs, timed or not, include those on the perfect crystal, and the semilocal search for the defect's structures."]}}